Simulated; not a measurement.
{"formula": "AlPO4", "space_group": "C222_1", "property": "spin–orbit splittings at the band edges", "method": {"name": "r²SCAN with spin–orbit coupling", "program": "dft", "known_error": "In our tests on 11 semiconductors with no atom heavier than tellurium, r²SCAN's split-off energies were typically 5% under the measured ones (in Carrier and Wei, arXiv:cond-mat/0403409), while its gaps are usually too narrow, and its spin splittings have had only one test against measurement (Sakano et al., arXiv:1205.3005)."}, "notes": ["The bands, and so the gap, were made self-consistent with spin–orbit coupling, with no atom moved.", "The remaining notes are on the crystal's structure and ground state.", "The gap in r²SCAN is typically 20 to 30% too narrow, by our tests."], "caution": "The crystal's structure or ground state is in some doubt; see the notes after the results.", "structure": {"cell": {"a": 7.096, "b": 7.111, "c": 6.996}, "sites": [["Al", "4a", 0.1974, 0, 0], ["P", "4b", 0, 0.3043, 0.25], ["O", "8c", 0.0541, 0.1828, 0.0784], ["O", "8c", 0.1662, 0.4286, 0.3067]], "relaxed_in": "r²SCAN", "starting_structure": "a calculated one from the Materials Project"}, "values": {"r²SCAN_gap_without_the_coupling_eV": 6.31, "r²SCAN_gap_with_the_coupling_eV": 6.31, "valence_top_at": "Γ", "conduction_bottom_at": "Γ", "valence_spin_splitting_meV": 0, "valence_spin_splitting_coefficient_α_eV_Å": "under 0.05", "conduction_spin_splitting_meV": 0, "conduction_spin_splitting_coefficient_α_eV_Å": "under 0.05"}, "measured": ["Measured on AlPO4 (phase not stated): optical gap 8.1 eV."], "ground_state": {"method": "r²SCAN", "program": "dft", "energy_above_hull_meV_per_atom": 8, "magnetic_order": "none"}, "notes_on_the_results": {"notes": ["Without the coupling, neither edge is a threefold level that lies clear of the other bands, so no split-off energy is given.", "Spins at the valence edge: the band's two branches lie within 1 meV of each other. Near Γ they have no splitting that is linear in k, or one with a coefficient under 0.05 eV Å. The fit gives about 0.005, which is too small to be resolved here.", "Spins at the conduction edge: the band's two branches lie within 1 meV of each other. Near Γ they have no splitting that is linear in k, or one with a coefficient under 0.05 eV Å.", "The remaining notes are on the crystal's structure and ground state.", "The crystal lies 8 meV per atom above another structure of this formula, a measured one (COD 9010367) in space group P3_121."]}, "run_times": {"this_property": ["r²SCAN+SOC single point with band energies (12 atoms, 72 k-points, with a search for the band edges over many further k-points): 24 s on 16 vCPUs (AMD EPYC)."]}}